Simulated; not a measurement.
{"material": "amorphous SiO₂/largely crystalline HfO₂ with an oxide layer of 75% P and 25% Nd", "family": "dipole layers between amorphous silica and largely crystalline hafnia", "design": {"dopant": "P", "codopant": "Nd", "share": 25}, "added_cations_1e14_per_cm2": {"Nd": 1.81, "P": 5.44}, "method": "Learned potentials made this structure. NEP89 quenched the two films, and PET-MAD relaxed them, and then, with every mass set to 25 u, melted the middle of the stack at 5000 K, held it at 3200 K for 4.5 ps, cooled it to 1400 K in 9 ps and then to 100 K, and relaxed it. r²SCAN in our DFT code at 500 eV (PAW, Γ point, dipole correction) then relaxed it for up to 12 steps, towards 0.12 eV/Å. Atoms tagged 0 stayed where the potentials put them, and those tagged 2 moved as one body. The undoped stacks' and crystalline oxides' values were calculated beforehand in our DFT code, with the same PAW files. A threshold shift is the vacuum step of a blank, which is the same stack with a layer of HfO₂, less this stack's. The learned potential is poor for open 4f shells, so it melted La in place of Nd, and only the DFT relaxation tells the two apart. There Nd is trivalent, with its 4f electrons held in the core, so their levels are left out of the gap. In trials with P alone, no chain of bonds joined the silica to the hafnia in 3 of 16 cells. The shift of such a cell is that of two separate faces with the oxide between them, and not of a bonded gate stack.", "check_against_measurements": "This method missed its check: for six elements, differences between mean shifts were 0.32 V off, where 0.25 was allowed and predicting no change gives 0.44. That supports a large change's direction, and not its size. The other quantities are unchecked. No measured shift was compared for Nd. No measured shift was compared for P.", "limits": "There is no silicon channel, gate metal or fixed charge, and the layer was put at the interface by hand. The potentials have no explicit long-range electrostatics. PET-MAD's energies favour large dipoles more than r²SCAN's do, so it probably exaggerates differences between layers. The slab's free faces can set its gap. The melt's height is fixed by an assumed volume for each oxide, which the added thickness mostly repeats.", "note": "This is one small glass. Its step scatters from glass to glass by 0.6 to 1.2 V, depending on the layer, so only the mean of many is a prediction. A state's shares are as our DFT code divides it among the atoms, and another division would give other shares.", "caution": "Some of these results are doubtful; see the notes after them.", "zero_of_the_shifts": "The blank only adds HfO₂ to HfO₂, which should shift nothing, yet its vacuum step lies 0.26 ± 0.05 V from that of the stack with no layer, for an unknown cause. So the zero of these shifts is unsure by about that much, and those from the blank were mostly more negative than the measured ones.", "threshold_shift_of_all_cells_V": {"mean": -0.706, "standard_error": 0.099, "cells": 126, "mean_from_the_stack_with_no_layer": -0.432}, "r2SCAN": {"vacuum_step_hafnia_less_silica_eV": -0.767, "slab_gap_eV": 4.186, "highest_filled_state_shares": {"Si": 0.0, "O": 0.95, "Hf": 0.05, "P": 0.0, "Nd": 0.0}, "lowest_empty_state_shares": {"Si": 0.0, "O": 0.39, "Hf": 0.61, "P": 0.0, "Nd": 0.0}, "threshold_shift_V": -0.085, "largest_force_left_eV_per_angstrom": 0.095, "dopants": {"Nd": {"effective_coordination_number": 6.91, "oxygen_bond_angstrom": 2.48, "share_of_its_oxygens_on_Si": 0.08, "share_of_its_oxygens_on_Hf": 0.46}, "P": {"effective_coordination_number": 3.92, "oxygen_bond_angstrom": 1.531, "share_of_its_oxygens_on_Si": 0.17, "share_of_its_oxygens_on_Hf": 0.52}}, "Si_O_Si_bridges": 45, "oxygens_on_one_Si": 6, "O_O_bonds": 0}, "structure_from_the_learned_potentials": {"cell_angstrom": [10.5, 10.5, 30.0], "elements": "Si O Si O O O O O O Si O O O O Si Si O Si O Si O O O O Si O Si Si O O Si O O Si Si Si O O O Si O Si O O O Si Si Si Si O O O O O O O O O O O Si Si O O Si O O Si O O O O O O O Hf Hf O O Hf O O O Hf O O Hf O Hf O O Hf O Hf O O Hf Hf O O Hf O O Hf O O O O Hf Hf Hf O O O O O Hf O Hf O O O O O O O O Hf Hf O O O Hf Hf Hf O O O O O O Hf Hf O O O O O O P O O O P Nd O Nd O P O O P O O P P O O O O", "tags": "00010100001101010001111001111001111101100101001000011001000111011110001111212111112121212121211111221211212122221112212222211211122122121222122211111111111111111111111111", "positions_angstrom": [[9.522, 5.212, 6.39], [1.116, 10.161, 7.601], [8.882, 2.516, 6.384], [1.43, 9.671, 11.717], [2.77, 6.05, 5.558], [8.072, 3.565, 11.787], [8.828, 3.955, 5.607], [6.67, 3.954, 8.956], [2.35, 8.626, 5.676], [1.227, 9.735, 6.011], [0.346, 7.326, 12.383], [2.751, 6.992, 18.781], [7.623, 1.512, 6.116], [4.471, 8.399, 9.91], [9.323, 7.994, 6.33], [3.228, 4.465, 9.153], [2.025, 3.406, 5.296], [4.542, 7.228, 8.841], [2.175, 1.933, 7.346], [2.596, 0.256, 11.364], [8.531, 1.369, 10.404], [0.594, 1.898, 9.305], [2.358, 1.551, 12.297], [5.944, 7.46, 8.022], [6.15, 8.318, 6.642], [3.999, 10.048, 11.809], [9.286, 7.14, 11.995], [10.126, 8.034, 9.403], [2.646, 0.465, 9.727], [8.635, 5.38, 7.758], [1.447, 2.0, 5.889], [7.213, 9.734, 10.765], [6.081, 2.158, 10.842], [6.974, 8.995, 12.221], [1.081, 2.359, 12.996], [0.412, 3.315, 10.119], [1.71, 0.561, 5.168], [4.175, 3.176, 9.463], [5.704, 7.994, 12.118], [3.375, 7.465, 6.126], [9.518, 6.581, 5.548], [7.556, 2.072, 11.475], [7.717, 8.217, 6.222], [4.147, 5.786, 9.527], [3.365, 7.484, 7.752], [2.111, 4.739, 6.272], [1.492, 8.063, 11.504], [8.258, 4.146, 8.733], [6.875, 0.624, 7.283], [3.033, 4.495, 7.567], [9.944, 7.774, 7.836], [8.369, 8.312, 12.611], [0.315, 2.999, 11.715], [5.924, 9.937, 6.735], [8.842, 2.826, 7.981], [9.731, 9.56, 9.826], [4.935, 7.755, 5.671], [0.576, 4.932, 6.77], [10.242, 9.147, 5.642], [1.145, 7.774, 9.927], [8.358, 10.384, 9.755], [5.692, 2.692, 9.354], [5.98, 1.523, 8.275], [9.16, 7.128, 10.365], [4.291, 8.476, 11.5], [9.531, 4.169, 9.822], [8.606, 5.762, 12.458], [1.67, 0.915, 8.498], [10.326, 1.927, 6.012], [8.086, 10.448, 8.128], [1.777, 4.244, 9.87], [2.99, 7.587, 11.915], [8.518, 5.962, 21.244], [1.633, 3.438, 14.049], [1.466, 4.691, 24.827], [9.844, 0.749, 15.524], [8.471, 6.136, 23.297], [9.716, 9.201, 15.56], [8.279, 0.803, 21.177], [0.841, 8.133, 18.582], [1.414, 0.715, 21.203], [5.403, 3.642, 20.7], [6.714, 2.3, 22.821], [10.259, 5.163, 20.51], [1.459, 2.248, 24.765], [7.018, 1.871, 18.637], [3.214, 3.543, 24.404], [1.745, 5.554, 21.133], [6.716, 3.55, 24.408], [4.434, 9.066, 20.379], [4.969, 9.942, 24.824], [3.22, 0.151, 20.433], [10.212, 7.543, 22.806], [3.341, 7.561, 20.672], [9.98, 1.651, 19.214], [0.004, 4.086, 18.791], [8.57, 3.049, 18.227], [1.212, 2.418, 18.398], [6.719, 10.27, 23.011], [8.471, 9.948, 24.822], [6.673, 1.986, 20.561], [3.219, 5.014, 23.012], [5.778, 4.339, 15.874], [10.069, 0.199, 20.515], [10.215, 10.269, 23.0], [6.735, 6.139, 18.939], [3.213, 2.293, 22.816], [0.004, 7.257, 16.932], [4.969, 0.885, 23.302], [10.218, 8.797, 24.39], [1.466, 0.882, 23.289], [10.207, 2.297, 22.81], [1.94, 3.151, 16.782], [8.234, 4.684, 17.129], [8.037, 7.641, 16.614], [8.467, 2.255, 24.773], [4.969, 6.132, 23.3], [9.984, 9.439, 19.073], [3.22, 8.795, 24.394], [6.729, 7.548, 22.815], [3.222, 7.542, 22.811], [3.22, 10.266, 23.003], [4.963, 4.694, 24.832], [0.967, 0.611, 16.915], [10.419, 6.746, 19.572], [1.468, 7.5, 24.759], [1.87, 8.893, 20.314], [3.444, 4.19, 20.746], [6.78, 6.071, 16.96], [8.478, 7.504, 24.772], [6.718, 5.021, 23.018], [9.698, 2.415, 16.633], [8.466, 0.889, 23.295], [1.468, 6.128, 23.293], [6.728, 5.296, 20.613], [4.961, 2.25, 24.778], [4.754, 6.066, 21.154], [4.974, 7.501, 24.77], [8.468, 4.698, 24.829], [10.217, 5.015, 23.008], [4.922, 1.031, 21.105], [6.724, 8.798, 24.4], [10.214, 3.544, 24.4], [1.469, 9.942, 24.815], [2.445, 5.654, 16.685], [6.212, 6.513, 14.879], [6.507, 9.888, 13.517], [3.341, 0.549, 16.02], [7.656, 1.387, 12.917], [2.414, 0.016, 17.058], [3.677, 4.776, 18.787], [8.018, 3.689, 20.196], [6.696, 4.492, 13.477], [5.66, 5.145, 14.55], [0.242, 4.733, 15.862], [2.286, 9.033, 17.253], [3.641, 2.9, 15.238], [2.77, 0.683, 18.487], [3.422, 5.95, 17.788], [9.104, 3.925, 14.12], [4.322, 4.884, 13.937], [9.415, 7.726, 15.919], [5.569, 1.58, 14.367], [2.364, 2.786, 19.996], [6.8, 0.805, 14.105], [8.198, 4.428, 13.068], [7.801, 0.718, 15.243], [4.732, 6.52, 17.288], [0.165, 1.29, 13.85], [9.552, 6.713, 14.802]]}, "structure_after_r2SCAN": {"cell_angstrom": [10.5, 10.5, 30.0], "elements": "Si O Si O O O O O O Si O O O O Si Si O Si O Si O O O O Si O Si Si O O Si O O Si Si Si O O O Si O Si O O O Si Si Si Si O O O O O O O O O O O Si Si O O Si O O Si O O O O O O O Hf Hf O O Hf O O O Hf O O Hf O Hf O O Hf O Hf O O Hf Hf O O Hf O O Hf O O O O Hf Hf Hf O O O O O Hf O Hf O O O O O O O O Hf Hf O O O Hf Hf Hf O O O O O O Hf Hf O O O O O O P O O O P Nd O Nd O P O O P O O P P O O O O", "tags": "00010100001101010001111001111001111101100101001000011001000111011110001111212111112121212121211111221211212122221112212222211211122122121222122211111111111111111111111111", "positions_angstrom": [[9.522, 5.212, 6.39], [1.116, 10.161, 7.601], [8.882, 2.516, 6.384], [1.444, 9.633, 11.71], [2.77, 6.05, 5.558], [8.192, 3.52, 11.748], [8.828, 3.955, 5.607], [6.67, 3.954, 8.956], [2.35, 8.626, 5.676], [1.227, 9.735, 6.011], [0.364, 7.261, 12.343], [2.979, 7.107, 18.741], [7.623, 1.512, 6.116], [4.468, 8.401, 9.902], [9.323, 7.994, 6.33], [3.244, 4.463, 9.151], [2.025, 3.406, 5.296], [4.542, 7.228, 8.841], [2.175, 1.933, 7.346], [2.603, 0.224, 11.358], [8.557, 1.342, 10.384], [0.598, 1.907, 9.286], [2.379, 1.53, 12.278], [5.944, 7.46, 8.022], [6.15, 8.318, 6.642], [4.011, 10.029, 11.803], [9.296, 7.099, 11.984], [10.141, 8.012, 9.405], [2.64, 0.451, 9.723], [8.635, 5.38, 7.758], [1.447, 2.0, 5.889], [7.226, 9.707, 10.745], [6.116, 2.166, 10.843], [6.999, 8.958, 12.197], [1.091, 2.34, 12.958], [0.432, 3.327, 10.096], [1.71, 0.561, 5.168], [4.182, 3.168, 9.455], [5.725, 7.966, 12.086], [3.375, 7.465, 6.126], [9.518, 6.581, 5.548], [7.597, 2.053, 11.458], [7.717, 8.217, 6.222], [4.162, 5.783, 9.519], [3.365, 7.484, 7.752], [2.111, 4.739, 6.272], [1.512, 8.025, 11.491], [8.258, 4.146, 8.733], [6.875, 0.624, 7.283], [3.033, 4.495, 7.567], [9.944, 7.774, 7.836], [8.405, 8.298, 12.584], [0.353, 3.01, 11.682], [5.924, 9.937, 6.735], [8.842, 2.826, 7.981], [9.748, 9.538, 9.82], [4.935, 7.755, 5.671], [0.576, 4.932, 6.77], [10.242, 9.147, 5.642], [1.165, 7.753, 9.909], [8.376, 10.359, 9.748], [5.702, 2.689, 9.361], [5.98, 1.523, 8.275], [9.173, 7.094, 10.35], [4.306, 8.46, 11.497], [9.556, 4.181, 9.791], [8.52, 5.766, 12.45], [1.67, 0.915, 8.498], [10.326, 1.927, 6.012], [8.086, 10.448, 8.128], [1.791, 4.257, 9.855], [3.011, 7.557, 11.901], [8.635, 6.076, 21.103], [1.665, 3.382, 14.028], [1.586, 4.821, 24.682], [9.885, 0.73, 15.438], [8.592, 6.266, 23.152], [9.773, 9.175, 15.482], [8.417, 0.929, 21.043], [0.97, 8.105, 18.535], [1.509, 0.829, 21.06], [5.58, 3.773, 20.565], [6.834, 2.431, 22.676], [10.301, 5.06, 20.412], [1.58, 2.378, 24.619], [7.15, 1.962, 18.525], [3.335, 3.674, 24.258], [1.766, 5.164, 21.047], [6.836, 3.681, 24.262], [4.673, 9.339, 20.157], [5.089, 10.072, 24.678], [3.333, 0.396, 20.238], [10.333, 7.673, 22.661], [3.66, 7.83, 20.524], [10.155, 1.637, 19.044], [0.185, 4.055, 18.621], [8.736, 3.061, 18.103], [1.428, 2.398, 18.262], [6.839, 10.4, 22.865], [8.592, 10.078, 24.676], [6.801, 2.103, 20.444], [3.339, 5.145, 22.866], [5.768, 4.221, 15.821], [10.182, 0.239, 20.41], [10.336, 10.4, 22.855], [6.796, 6.208, 18.777], [3.334, 2.424, 22.671], [-0.076, 7.261, 16.99], [5.09, 1.015, 23.156], [10.339, 8.927, 24.244], [1.587, 1.012, 23.144], [10.328, 2.427, 22.665], [2.139, 3.178, 16.687], [8.348, 4.706, 17.005], [8.016, 7.62, 16.398], [8.588, 2.385, 24.628], [5.09, 6.263, 23.155], [10.109, 9.396, 19.049], [3.341, 8.926, 24.249], [6.85, 7.679, 22.67], [3.343, 7.672, 22.666], [3.341, 10.396, 22.858], [5.083, 4.824, 24.686], [1.02, 0.632, 16.765], [10.728, 6.672, 19.579], [1.589, 7.63, 24.614], [2.092, 9.028, 20.183], [3.542, 4.184, 20.632], [6.832, 6.022, 16.82], [8.599, 7.635, 24.627], [6.838, 5.151, 22.873], [9.798, 2.452, 16.456], [8.587, 1.019, 23.15], [1.588, 6.258, 23.148], [6.851, 5.415, 20.478], [5.082, 2.381, 24.632], [4.881, 6.18, 21.01], [5.094, 7.631, 24.625], [8.588, 4.829, 24.683], [10.338, 5.145, 22.862], [5.064, 1.188, 20.988], [6.844, 8.928, 24.254], [10.335, 3.675, 24.254], [1.59, 10.072, 24.669], [2.328, 5.799, 16.734], [6.266, 6.349, 14.713], [6.545, 9.846, 13.498], [3.313, 0.461, 15.737], [7.683, 1.354, 12.89], [2.436, -0.05, 16.832], [3.664, 4.795, 18.694], [8.251, 3.808, 20.055], [6.841, 4.242, 13.528], [5.728, 4.963, 14.463], [0.312, 4.727, 15.859], [2.249, 8.973, 17.005], [3.682, 2.774, 15.064], [2.881, 0.596, 18.229], [3.449, 5.986, 17.72], [9.319, 3.951, 14.016], [4.435, 4.678, 13.77], [9.463, 7.705, 15.859], [5.592, 1.523, 14.319], [2.82, 2.563, 19.766], [6.835, 0.763, 14.076], [8.306, 4.373, 13.036], [7.827, 0.694, 15.219], [4.755, 6.423, 17.098], [0.153, 1.243, 13.739], [9.72, 6.683, 14.769]]}, "notes_on_the_results": {"known_limit": "Where our DFT code holds a lanthanide's 4f shell in the core, it uses pslibrary's PAW files with an added f projector. That projector was set by agreement with VASP, so a repeat in VASP isn't wholly independent. "}, "run_times": ["melt and quench of 2 cells with the learned potential PET-MAD, 64 runs (170 atoms): 2,519 to 5,143 s each on 4 vCPUs (AMD EPYC, Intel Xeon).", "r²SCAN relaxation in our DFT code, 127 runs (170 atoms): 147 to 1,183 s each on 16 vCPUs (AMD EPYC, Intel Xeon).", "HSE06 single point in our DFT code, 4 runs (170 atoms): 701 to 963 s each on 16 vCPUs (Intel Xeon).", "r²SCAN relaxation in our DFT code (170 atoms): 905 s on 16 vCPUs (Intel Xeon)."]}